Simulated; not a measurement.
{"formula": "LiScPtIn", "space_group": "F-43m", "property": "Bader charges", "method": {"name": "r²SCAN, with Bader's analysis of the density", "program": "our DFT code", "known_error": "In our tests on over 100 crystals, our DFT code's and VASP's mean charges of an element differed by 0.01 e in the median, and by about 0.3 e at most, in perchlorates, where our DFT code's match a calculation with all the electrons."}, "notes": ["A Bader charge is not an oxidation state: in a salt it's usually smaller, and in an alloy it also counts how the atoms share the space.", "Our own script averages the atoms' charges, and gives any maximum of the density on a bond between two like atoms of a non-metal or metalloid to those atoms.", "Electrons between the atoms, as in an electride, count as an atom's unless the density has a maximum there.", "The values leave out spin–orbit coupling."], "values": {"mean_charges_e": {"Li": 0.84, "Sc": 1.57, "Pt": -2.22, "In": -0.19}, "mean_basin_volumes_Å3": {"Li": 3.5, "Sc": 11.7, "Pt": 30.8, "In": 23.3}}, "structure": {"cell": {"a": 6.52}, "sites": [["Li", "4a", 0, 0, 0], ["Sc", "4c", 0.25, 0.25, 0.25], ["Pt", "4b", 0.5, 0.5, 0.5], ["In", "4d", 0.75, 0.75, 0.75]], "relaxed_in": "r²SCAN", "starting_structure": "a calculated one from the Open Quantum Materials Database"}, "ground_state": {"method": "r²SCAN", "program": "our DFT code", "energy_above_hull_meV_per_atom": 0, "magnetic_order": "none"}, "run_times": {"this_property": ["Our DFT code, r²SCAN single point with Bader charges (4 atoms, 15×15×15 k-mesh): 19 s on 4 vCPUs (Intel Xeon)."]}}